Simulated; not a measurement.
{"formula": "Zn2SnSiN4", "space_group": "Pmn2_1", "property": "Seebeck coefficient against doping and temperature", "of": {"carriers": "holes"}, "method": {"name": "Boltzmann equation at a constant relaxation time, on r²SCAN's bands with spin–orbit coupling", "program": "The DFT code and BoltzTraP2 26.3.1", "known_error": "In our only tests with gaps over 1 eV in r²SCAN, on three oxides and TiCoSb, whose gaps reach 2.2 eV, it fell short of all 14 measured coefficients, typically by a third."}, "notes": ["BoltzTraP2 interpolated the bands from 246 k-points that symmetry leaves distinct, and misses further points near the edges by about 1 meV.", "Each mass is that of one parabolic band with as many holes and the same conductivity or Seebeck coefficient.", "The values without an axis are for grains of all orientations side by side.", "While one sign of carrier conducts, the coefficient depends on how the relaxation time changes with energy, and not on its length. The second set of values has scattering in proportion to the density of states, which in doped crystals missed measurements by more, nearly always falling short, and sometimes had the wrong sign.", "Doping only moves the Fermi level in the static crystal's bands, which is crude at 10²¹ per cm³. Phonon drag and polarons are left out, and whether the crystal can be so doped or so heated isn't calculated.", "The remaining notes are on the crystal's structure and ground state.", "The gap in r²SCAN is typically 20 to 30% too narrow, by our tests."], "caution": "Some of these results are doubtful; see the notes after them.", "values": {"net_doping_per_cm3": [1e+18, 1e+19, 1e+20, 1e+21], "seebeck_coefficient_microvolt_per_K": {"300 K": [610, 413, 224, 75], "600 K": [703, 505, 309, 129], "900 K": [751, 553, 356, 167]}, "seebeck_coefficient_with_scattering_by_density_of_states_microvolt_per_K": {"300 K": [549, 352, 166, 48], "600 K": [646, 448, 255, 87], "900 K": [694, 500, 303, 120]}, "seebeck_coefficient_by_axis_microvolt_per_K": {"a": {"300 K": [609, 412, 223, 73], "600 K": [700, 502, 306, 126], "900 K": [748, 549, 352, 163]}, "b": {"300 K": [609, 412, 226, 106], "600 K": [740, 542, 348, 174], "900 K": [803, 606, 409, 220]}, "c": {"300 K": [618, 421, 231, 74], "600 K": [704, 506, 309, 124], "900 K": [748, 550, 352, 162]}}, "conductivity_over_relaxation_time_1e18_per_ohm_m_s": {"300 K": [0.023, 0.23, 2.3, 21], "600 K": [0.021, 0.21, 2.1, 19], "900 K": [0.019, 0.19, 1.9, 17]}, "conductivity_over_relaxation_time_by_axis_1e18_per_ohm_m_s": {"a": {"300 K": [0.057, 0.57, 5.6, 50], "600 K": [0.051, 0.51, 5.0, 45], "900 K": [0.045, 0.44, 4.4, 40]}, "b": {"300 K": [0.0034, 0.034, 0.33, 3.5], "600 K": [0.0035, 0.035, 0.36, 4.0], "900 K": [0.0039, 0.039, 0.39, 4.2]}, "c": {"300 K": [0.0093, 0.093, 0.93, 8.8], "600 K": [0.0087, 0.087, 0.87, 7.9], "900 K": [0.0077, 0.077, 0.76, 7.0]}}, "undoped_seebeck_coefficient_microvolt_per_K": {"900 K": -617}, "undoped_seebeck_coefficient_with_scattering_by_density_of_states_microvolt_per_K": {"900 K": -877}, "undoped_seebeck_coefficient_by_axis_microvolt_per_K": {"a": {"900 K": -344}, "b": {"900 K": -856}, "c": {"900 K": -800}}, "undoped_conductivity_over_relaxation_time_1e18_per_ohm_m_s": {"900 K": 0.00039}, "undoped_conductivity_over_relaxation_time_by_axis_1e18_per_ohm_m_s": {"a": {"900 K": 0.00051}, "b": {"900 K": 0.0003}, "c": {"900 K": 0.00037}}, "undoped_carriers_of_each_sign_per_cm3": {"900 K": 3100000000000000.0}, "fermi_level_below_the_valence_band_top_eV": {"300 K": [-0.12, -0.06, 0.01, 0.13], "600 K": [-0.3, -0.18, -0.05, 0.11], "900 K": [-0.5, -0.32, -0.14, 0.08]}, "conductivity_mass_in_electron_masses": {"300 K": [1.2, 1.2, 1.2, 1.4], "600 K": [1.3, 1.3, 1.4, 1.5], "900 K": [1.5, 1.5, 1.5, 1.7]}, "seebeck_mass_in_electron_masses": {"300 K": [2.5, 2.5, 2.5, 2.6], "600 K": [2.5, 2.5, 2.5, 2.5], "900 K": [2.5, 2.5, 2.5, 2.4]}, "highest_power_factor_over_relaxation_time_1e10_W_per_m_K2_s": {"300 K": 14, "600 K": 33, "900 K": 48}, "doping_at_that_power_factor_per_cm3": {"300 K": 4e+20, "600 K": 7e+20, "900 K": 1e+21}, "seebeck_coefficient_at_that_power_factor_microvolt_per_K": {"300 K": 131, "600 K": 159, "900 K": 167}, "gap_of_these_bands_eV": 1.6}, "structure": {"cell": {"a": 6.348, "b": 5.623, "c": 5.256}, "sites": [["Zn", "4b", 0.2486, 0.1654, 0], ["Sn", "2a", 0, 0.347, 0.5001], ["Si", "2a", 0, 0.6733, 0.0013], ["N", "2a", 0, 0.3771, 0.8934], ["N", "2a", 0, 0.6765, 0.3331], ["N", "4b", 0.2246, 0.8224, 0.8881]], "relaxed_in": "r²SCAN", "starting_structure": "a calculated one from the Alexandria database"}, "ground_state": {"method": "r²SCAN", "program": "dft", "energy_above_hull_meV_per_atom": 21, "magnetic_order": "none"}, "notes_on_the_results": {"notes": ["The bands have a gap of 1.60 eV, against a gap of 1.60 eV without spin–orbit coupling.", "Within 0.3 eV of their top, the valence bands have maxima at Γ (one valley) and at Γ (one valley, 0.07 eV lower).", "The undoped values hang on the gap, and the coefficient above all on the assumption that electrons and holes have the same relaxation time. At 900 K they hold only for a perfect crystal, since a real one's defects can outnumber so few carriers. At 900 K the coefficient can be tens of μV/K off, since the sums count no state over 18 kT from the Fermi level. At 300 and 600 K the gap is too wide for the sums to give them.", "The highest power factor is sought among the dopings of 10¹⁷ to 10²¹ per cm³ that give the coefficient the carriers' own sign, and leave the Fermi level within 0.5 eV of the gap. At 900 K it is still rising at one of those limits."]}, "run_times": {"this_property": ["r²SCAN+SOC single point with band energies, 3 runs (16 atoms, 48 k-points): from 20 s (bands at 45 k-points) to 35 s (bands at 107 k-points) on 16 vCPUs (AMD EPYC), summing to 87 s.", "BoltzTraP2, band interpolation and Boltzmann transport (16 atoms, 14 bands, 246 irreducible k-points): 6 s on 4 vCPUs (AMD EPYC).", "BoltzTraP2, band interpolation and search for valleys (16 atoms, 14 bands, 246 irreducible k-points): 3 s on 4 vCPUs (AMD EPYC).", "Together these used 24 vCPU-minutes."]}}